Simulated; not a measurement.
{"formula": "ZrN", "space_group": "Fm-3m", "property": "relaxed structure and formation energy", "method": {"name": "r²SCAN", "program": "dft", "known_error": "On compounds other than oxides and halides in our tests, it missed measured formation enthalpies by 0.06 eV per atom and volumes by 1.6% on average. Its competing phases and elements may have used one too. Put on one zero, their energies agreed within 0.13 meV per atom in nine of ten, but about one magnetic run in fifty ended in another state."}, "notes": ["A learned potential took the relaxation's first steps, and DFT finished it. No distortion of lower symmetry was looked for, except any that an order of spins or orbitals brings, so the crystal may be unstable against one.", "The hull is built from a list of measured and predicted phases of these elements, in the same method. Most of those were relaxed by a learned potential and then loosely by DFT, which in a few left the potential's cell as it was.", "In our tests the cohesive energies of 22 transition metals missed by 0.4 eV per atom on average, and a compound carries its elements' errors in proportion.", "The states at the Fermi level are averaged over about 0.1 eV.", "The formation energy is relative to ω-Zr (lower in r²SCAN than its usual form) and N₂ molecules.", "A real form can lie above another if it is made at high pressure or temperature. DFT can also misrank two forms, as r²SCAN puts rutile above anatase, and hcp Co above bcc."], "values": {"formation_energy_eV_per_atom": -1.937, "energy_above_hull_meV_per_atom": 16, "cohesive_energy_eV_per_atom": 7.18, "band_gap_eV": 0.0, "states_at_fermi_level_per_eV_per_atom": 0.32, "unenhanced_sommerfeld_coefficient_mJ_per_K2_per_mol_of_atoms": 0.77, "density_g_per_cm3": 7.25, "volume_Å3_per_atom": 12.06, "magnetic_order": "none", "dimensions_of_bonding": 3, "is_polar": false, "nearest_neighbours_Å": {"Zr–N": 2.29}, "neighbours": {"Zr": "6 N at 2.29 Å and 12 Zr at 3.24 Å [ZrN₆ octahedron]", "N": "6 Zr at 2.29 Å"}, "lowest_mixture_of_other_formulas": [{"formula": "Zr8N7", "space_group": "C2/m", "share_of_atoms": 0.5, "formation_energy_eV_per_atom": -1.837, "structure_is_from": "OQMD"}, {"formula": "Zr7N8", "space_group": "P-1", "share_of_atoms": 0.5, "formation_energy_eV_per_atom": -1.885, "structure_is_from": "OQMD"}], "energy_above_that_mixture_meV_per_atom": -76}, "measured": ["Measured at an unlisted temperature: a = 4.578 Å (Monatshefte für Chemie 106, 1137, 1975; COD 1538058). The relaxed volume is 0.5% larger.", "The measured enthalpy of formation is −1.893 eV per atom, at 298 K, taken here to be of the form with space group Fm-3m (quoted by Friedrich and Curtarolo, arXiv:2310.18187, 2023).", "Another published value of the enthalpy of formation is −1.928 eV per atom, at 298 K, by combustion calorimetry, taken here to be of the form with space group Fm-3m (quoted by Ushakov et al., Materials, 2019).", "The measured bulk modulus is 248 GPa (quoted by Friedrich et al., Materials, 2011).", "The measured isotropic Young's modulus is 392 GPa, from the speed of sound, on a sintered sample of unstated porosity (quoted by Kral et al., Journal of Alloys and Compounds, 1998).", "The measured hardness is 14.7 GPa, a Vickers hardness, under 19.6 N, by indentation, on a dense polycrystal (Wu et al., Materials, 2022).", "The measured heat capacity is 20.2 J/(K·mol of atoms), at 298 K (quoted by Ushakov et al., Materials, 2019).", "The measured standard entropy is 19.45 J/(K·mol of atoms), at 298 K (quoted by Ushakov et al., Materials, 2019).", "The measured resistivity is 12 μΩ cm, at 300 K, by electronic transport measurements, on a single-crystal film (Mei et al., Journal of Vacuum Science and Technology A, 2013).", "The measured plasma energy is 8.07 eV, at room temperature, by spectroscopic ellipsometry, on an epitaxial film (assessed by Patsalas et al., Materials Science and Engineering R, 2018).", "The measured electron–phonon coupling is 0.627, by McMillan's formula from the critical temperature (assessed by Chen et al., arXiv:cond-mat/0401163, 2004).", "The measured superconducting critical temperature is 10 K (quoted by Chen et al., arXiv:cond-mat/0401163, 2004).", "A measured enthalpy of formation is usually for about 298 K, and from the elements in their standard states. It includes zero-point motion and the heat that the compound and its elements take up from 0 K, which a calculated formation energy leaves out.", "Measured: Sommerfeld coefficient 1.33 mJ/(K²·mol of atoms) (nearly stoichiometric composition).", "Measured: cohesive energy 7.51 eV per atom (cubic, atomization energy from thermochemical data at 298 K).", "Measured: cohesive energy 7.48 eV per atom (NaCl type).", "Measured: cohesive energy 7.52 eV per atom (NaCl type).", "Measured: density 7.09 g/cm³ (cubic, 298 K).", "Measured: density 7.32 g/cm³ (theoretical density).", "Measured: formation enthalpy -365.5 kJ/mol, or -1.894 eV/atom (B1).", "Measured: formation enthalpy -365.3 kJ/mol (298 K, NIST-JANAF thermochemical tables).", "Measured: formation enthalpy -368.2 kJ/mol (cubic, 298 K).", "Measured: volume 11.99 Å³/atom (diffraction)."], "structure": {"cell": {"a": 4.586}, "sites": [["Zr", "4a", 0, 0, 0], ["N", "4b", 0.5, 0.5, 0.5]], "relaxed_in": "r²SCAN", "before_relaxation": {"source": "a measured one from the Crystallography Open Database", "space_group": "Fm-3m", "cell": {"a": 4.578}, "sites": [["Zr", "4a", 0, 0, 0], ["N", "4b", 0.5, 0.5, 0.5]]}}, "notes_on_the_results": {"notes": ["The crystal lies 16 meV per atom above another structure of this formula, one from our own calculations in space group P6_3/mmc. That structure has a formation energy of −1.953 eV per atom and 12.1 Å³ per atom, and is listed with 8 atoms in its primitive cell. On its own mesh of k-points, that structure's gap is zero in r²SCAN.", "The relaxed crystal is itself among the listed phases, one from the Materials Project, and the Materials Project or the COD lists a sample in its space group.", "No lower state came from starting with parallel spins."]}, "run_times": {"relaxation_and_ground_state": ["r²SCAN single point, 4 runs (2 atoms): from 4 s (7×7×7 k-mesh, spin-polarised) to 4 s (13×13×13 k-mesh, spin-polarised, light settings) on 4 vCPUs (AMD EPYC), summing to 16 s.", "r²SCAN relaxation, 2 runs (2 atoms): 4 s (15×15×15 k-mesh, 4 steps) and 7 s (20×20×20 k-mesh, 5 steps) on 4 vCPUs (AMD EPYC).", "r²SCAN single point with band energies (2 atoms, 12×12×12 k-mesh, bands at 256 k-points): 5 s on 4 vCPUs (AMD EPYC).", "Together these used 2.1 vCPU-minutes."]}}